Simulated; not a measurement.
{"formula": "LiSi2N3", "space_group": "Cmc2_1", "property": "phonon spectrum", "method": {"name": "harmonic phonons by finite displacements in r²SCAN", "program": "The DFT code for the forces and phonopy 4.13 for the interpolation, with our own scripts for the force constants and sums", "known_error": "In our tests of r²SCAN on insulators without moments, the highest optical frequency at Γ, without any longitudinal shift, was typically 1.3% from the measured one (91 crystals) and the entropy at 298 K 1.2% (62), with nine in ten within about 6 and 4%, but one soft polar mode was 30% too low."}, "notes": ["The force constants are from frozen waves at 8 distinct wavevectors, on a superlattice that is at least 10 Å across.", "The LO–TO splitting is from Born charges and ε∞ found by perturbation theory with r²SCAN.", "The optical frequencies at Γ are without the shift of the longitudinal modes.", "The sums over the modes are given whether or not the crystal survives to each temperature, and leave out anharmonicity and thermal expansion.", "An instability between the calculated wavevectors could be missed, as could a weak one to a uniform strain.", "The Debye temperature is that of a Debye spectrum with the same mean frequency, and can lie far from the usual one, which rests on the sound waves.", "The dispersion's lines are in the reciprocal axes of the conventional cell, and run from Γ up to the wave that doubles the primitive cell. A point with * is interpolated, which is least sure for the lowest branches, and can make a real mode imaginary. At ζ = 0 the longitudinal modes have their shift for that direction.", "Wavevectors q are in the reciprocal axes of the conventional cell.", "The remaining notes are on the crystal's structure and ground state.", "The gap in r²SCAN is typically 20 to 30% too narrow, by our tests."], "structure": {"cell": {"a": 9.206, "b": 5.286, "c": 4.778}, "sites": [["Li", "4a", 0, 0.159, 0], ["Si", "8b", 0.1658, 0.3366, 0.4875], ["N", "4a", 0, 0.2255, 0.5666], ["N", "8b", 0.1981, 0.3606, 0.126]], "relaxed_in": "r²SCAN", "starting_structure": "a calculated one from the Materials Project"}, "values": {"has_imaginary_modes": false, "highest_frequency_cm-1": 1224, "optical_frequencies_at_gamma_cm-1": [269, 291, 317, 323, 355, 371, 380, 389, 402, 433, 436, 439, 446, 448, 458, 492, 553, 558, 603, 608, 684, 730, 772, 813, 837, 845, 850, 872, 911, 915, 920, 1078, 1080], "highest_longitudinal_frequency_at_gamma_cm-1": 1224, "frequencies_at_zone_boundary_cm-1": {"q = (1, 0, 0)": [137, 171, 266, 289, 290, 314, 334, 347, 354, 357, 381, 384, 412, 425, 427, 459, 472, 485, 504, 505, 514, 625, 629, 656, 716, 765, 809, 844, 859, 863, 887, 897, 946, 1008, 1074, 1205], "q = (1/2, 1/2, 0)": [190, 206, 228, 256, 292, 306, 311, 336, 347, 365, 372, 398, 416, 416, 457, 458, 468, 481, 491, 501, 549, 575, 657, 669, 747, 752, 821, 828, 886, 887, 898, 900, 953, 972, 1105, 1131], "q = (0, 0, 1/2)": [198, 198, 203, 203, 223, 223, 325, 325, 370, 370, 391, 391, 394, 394, 450, 450, 503, 503, 522, 522, 572, 572, 685, 685, 767, 767, 825, 825, 857, 857, 911, 911, 991, 991, 1074, 1074], "q = (1/2, 1/2, 1/2)": [212, 212, 253, 253, 310, 310, 340, 340, 355, 355, 368, 368, 411, 411, 435, 435, 459, 459, 495, 495, 575, 575, 669, 669, 784, 784, 842, 842, 847, 847, 922, 922, 982, 982, 1096, 1096], "q = (1, 0, 1/2)": [234, 234, 258, 258, 312, 312, 339, 339, 350, 350, 361, 361, 413, 413, 437, 437, 442, 442, 518, 518, 553, 553, 699, 699, 760, 760, 835, 835, 846, 846, 913, 913, 972, 972, 1126, 1126]}, "dispersion_cm-1": {"(ζ, 0, 0)": {"ζ = 0": [0, 0, 0, 269, 291, 317, 323, 355, 371, 380, 402, 416, 433, 436, 439, 446, 448, 458, 492, 553, 592, 603, 614, 684, 730, 772, 813, 845, 850, 870, 872, 911, 915, 958, 1080, 1224], "ζ = 1/2*": [101, 104, 196, 254, 291, 306, 353, 358, 361, 362, 371, 402, 413, 431, 438, 455, 467, 475, 501, 524, 557, 619, 621, 672, 722, 765, 812, 847, 853, 866, 882, 903, 933, 986, 1077, 1214], "ζ = 1": [137, 171, 266, 289, 290, 314, 334, 347, 354, 357, 381, 384, 412, 425, 427, 459, 472, 485, 504, 505, 514, 625, 629, 656, 716, 765, 809, 844, 859, 863, 887, 897, 946, 1008, 1074, 1205]}, "(0, ζ, 0)": {"ζ = 0": [0, 0, 0, 269, 291, 317, 323, 355, 372, 380, 389, 403, 433, 436, 439, 446, 448, 471, 530, 553, 558, 603, 608, 685, 740, 772, 813, 837, 845, 872, 911, 915, 920, 1057, 1078, 1080], "ζ = 1/2*": [182, 211, 224, 280, 293, 296, 303, 333, 352, 354, 383, 401, 406, 421, 434, 458, 458, 495, 513, 517, 548, 558, 645, 673, 744, 763, 818, 831, 861, 896, 900, 909, 934, 1015, 1072, 1139], "ζ = 1": [137, 171, 266, 289, 290, 314, 334, 347, 354, 357, 381, 384, 412, 425, 427, 459, 472, 485, 504, 505, 514, 625, 629, 656, 716, 765, 809, 844, 859, 863, 887, 897, 946, 1008, 1074, 1205]}, "(0, 0, ζ)": {"ζ = 0": [0, 0, 0, 270, 291, 323, 338, 355, 371, 380, 389, 402, 433, 436, 442, 448, 458, 480, 492, 558, 571, 603, 608, 684, 730, 772, 837, 845, 850, 864, 911, 915, 920, 1045, 1078, 1080], "ζ = 1/4*": [104, 116, 191, 255, 263, 269, 285, 360, 364, 382, 384, 394, 409, 414, 447, 461, 477, 497, 498, 552, 567, 624, 650, 650, 754, 770, 832, 836, 853, 862, 909, 918, 940, 1033, 1075, 1078], "ζ = 1/2": [198, 198, 203, 203, 223, 223, 325, 325, 370, 370, 391, 391, 394, 394, 450, 450, 503, 503, 522, 522, 572, 572, 685, 685, 767, 767, 825, 825, 857, 857, 911, 911, 991, 991, 1074, 1074]}}, "density_of_states": {"bin_width_cm-1": 100, "percent_of_modes": [0, 3, 11, 19, 18, 8, 7, 6, 12, 9, 4, 3, 0]}, "mean_frequency_cm-1": 573, "mean_frequency_by_element_cm-1": {"Li": 385, "Si": 539, "N": 658}, "debye_temperature_of_the_mean_frequency_K": 1099, "widest_gap_cm-1": 22, "branch_groups": [{"branches": 24, "range_cm-1": [0, 699], "kinetic_energy_percent": {"N": 38, "Si": 37, "Li": 25}}, {"branches": 2, "range_cm-1": [716, 787], "kinetic_energy_percent": {"Si": 58, "N": 42}}, {"branches": 8, "range_cm-1": [809, 1057], "kinetic_energy_percent": {"N": 80, "Si": 20}}, {"branches": 2, "range_cm-1": [1072, 1224], "kinetic_energy_percent": {"N": 80, "Si": 20}}], "zero_point_energy_meV_per_atom": 106.5, "vibrational_free_energy_meV_per_atom": {"50 K": 107, "100 K": 106, "200 K": 103, "298 K": 96, "600 K": 45, "1000 K": -72}, "vibrational_entropy_J_per_K_mol_atoms": {"50 K": 0.1, "100 K": 1.0, "200 K": 5.0, "298 K": 9.7, "600 K": 22.2, "1000 K": 33.6}, "isochoric_heat_capacity_J_per_K_mol_atoms": {"50 K": 0.4, "100 K": 2.8, "200 K": 9.4, "298 K": 14.2, "600 K": 21.0, "1000 K": 23.3}, "isochoric_specific_heat_at_298_K_J_per_g_K": 0.811, "mean_on_site_force_constant_N_per_m": {"Li": 64, "Si": 583, "N": 424}, "rms_displacement_along_one_axis_at_298_K_Å": {"Li": 0.101, "Si": 0.051, "N": 0.062}, "rms_displacement_along_one_axis_at_0_K_Å": {"Li": 0.082, "Si": 0.038, "N": 0.049}, "rms_displacement_by_axis_at_298_K_Å": {"Li": {"a": 0.099, "b": 0.094, "c": 0.111}, "Si": {"a": 0.052, "b": 0.051, "c": 0.05}, "N": {"a": 0.062, "b": 0.061, "c": 0.062}}}, "ground_state": {"method": "r²SCAN", "program": "dft", "energy_above_hull_meV_per_atom": 0, "magnetic_order": "none"}, "notes_on_the_results": {"notes": ["The zone's boundary is listed only where a wave doubles the cell. The softest mode there has 52% of its kinetic energy on Si and 47% on N, and moves the atoms mostly along b. N moves furthest."]}, "run_times": {"this_property": ["r²SCAN single point, 21 runs (12 atoms, 128 k-points): 8 to 15 s each on 4 vCPUs (AMD EPYC), summing to 4.2 min.", "r²SCAN single point, 104 runs: from 5 s (24 atoms, 64 k-points) to 26 s (48 atoms, 32 k-points) on 16 vCPUs (AMD EPYC), summing to 19 min.", "r²SCAN DFPT permittivity and Born charges with their ground state (12 atoms, 96 k-points, further k-points of its own for the field's response): 16 s on 4 vCPUs (Intel Xeon 6975P-C).", "phonopy, phonon spectrum and thermal properties from given force constants (12 atoms): 5 s on 4 vCPUs (AMD EPYC).", "phonopy, phonon density of states from given force constants (12 atoms): 3 s on 4 vCPUs (AMD EPYC).", "phonopy, phonon dispersion from given force constants (12 atoms): 2 s on 4 vCPUs (AMD EPYC).", "Together these used 5.5 vCPU-hours."]}}